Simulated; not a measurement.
{"formula": "Hf2VCr3", "space_group": "R-3m", "property": "orbital make-up of the electronic states", "method": {"name": "r²SCAN, with Löwdin's projections of the states", "program": "our DFT code", "known_error": "In our tests on 61 crystals, our DFT code and VASP agreed within 0.05 eV on a centre and 1 point on a share nine times in ten, but another choice of orbitals often changes a share by 10 to 60% of itself, and typically moves a centre by 0.1 eV, or by 0.3 for an early metal's d and 0.7 for a metal's p."}, "notes": ["Our DFT code projects the states on free atoms' orbitals, made orthogonal by Löwdin's method, and our own script averages over energy, so counts and shares are approximate.", "A shell's centre is the mean energy of the middle 80% of its filled states, over all its element's atoms, and its marks are the means around their 10% and 90% points. Its count includes its share of the bonds, so a formally empty shell has one too.", "Energies are from the Fermi level, and states are counted down to −17 eV. A shell may have gaps between its marks, so its centre is a mean and needn't be a level. Weight in a distant band can pull a mark far out, and the centre too.", "Densities of states are of both spins, and are converged to about 5%, except beside narrow peaks and in dips. Those at the Fermi level are averaged over about 0.1 eV, so beside a steep edge they take in its tail.", "The rest of the states lies in shells that aren't named, such as most elements' outer s, or in no orbital, as between the atoms. Most metals' empty p shells aren't projected on, so their neighbours' counts and shares take in part of that weight.", "These states are calculated without spin–orbit coupling, which would split Hf 5d.", "The remaining notes are on the crystal's structure and ground state.", "r²SCAN puts the magnetic metals Cr, Fe and Co too low in energy beside many of their compounds, so one that has been made can seem unstable, most of all where that element is among its competing phases.", "r²SCAN can give a metal moments that are too large, or that the real one lacks, and can choose the wrong order."], "caution": "The crystal's structure or ground state is in some doubt; see the notes after the results.", "structure": {"cell": {"a": 5.082, "c": 12.503}, "sites": [["Hf", "6c", 0, 0, 0.3754], ["V", "3a", 0, 0, 0], ["Cr", "9d", 0.5, 0, 0.5]], "relaxed_in": "r²SCAN", "starting_structure": "a calculated one from the Alexandria database"}, "values": {"filled_shells": {"Hf 5d": {"electrons_per_atom": 3.1, "centre_eV": -1.51, "lower_mark_eV": -3.5, "upper_mark_eV": -0.3}, "V 3d": {"electrons_per_atom": 3.9, "centre_eV": -1.31, "lower_mark_eV": -3.1, "upper_mark_eV": -0.3}, "Cr 3d": {"electrons_per_atom": 5.1, "centre_eV": -1.6, "lower_mark_eV": -3.1, "upper_mark_eV": -0.4}}, "states_at_the_fermi_level_per_eV_per_atom": 0.77, "mean_states_per_eV_per_atom_in_ranges_from_the_fermi_level": {"−1.5 to 0 eV": 1.67, "−0.3 to 0 eV": 1.26, "0 to 0.3 eV": 0.44, "0 to 1.5 eV": 0.9}, "shares_at_the_fermi_level_percent": {"Cr 3d": 42, "Hf 5d": 30, "V 3d": 14, "the rest": 15}, "states_at_the_fermi_level_per_eV_per_atom_of_its_element": {"Hf 5d": 0.69, "V 3d": 0.63, "Cr 3d": 0.64}}, "ground_state": {"method": "r²SCAN", "program": "our DFT code", "energy_above_hull_meV_per_atom": 55, "magnetic_order": "ferrimagnetic"}, "notes_on_the_results": {"notes": ["Within 1.5 eV of the Fermi level the density of states, per eV and atom and averaged over about 0.1 eV, is highest (2.12) at −1.45 eV. It stays above half of that from −1.93 to −0.08 eV, which reaches beyond those 1.5 eV. Within 1.5 eV of the Fermi level it is lowest (0.36) at +0.20 eV.", "The remaining notes are on the crystal's structure and ground state.", "In its magnetic order, a distortion strains the crystal by up to 2.4%, which is averaged out in the structure that is given."]}, "run_times": {"this_property": ["Our DFT code, r²SCAN single point with density of states (6 atoms, 10×10×10 k-mesh, 18×18×18 k-mesh for the density of states, spin-polarised): 2.4 min on 16 vCPUs (AMD EPYC)."]}}